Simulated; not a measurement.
{"step": "SiH* → H* + Si*", "face": "Rh(111)", "about": "Part of a network of reactions for the thermal atomic layer deposition of Rh on itself. The slab was cut from the crystal at rev-vdW-DF2's lattice (a = 3.811 Å), and is 6.6 Å thick, with its lowest 50% of atoms held. In rev-vdW-DF2's tests of this slab with Cl, CO and an adatom, a finer k-mesh than the energies' moved an energy of adsorption by up to 0.01 eV (0.6%), a wider cell (where the site was the same) by 0.04 eV (2.1%), and more held layers by 0.06 eV (3.0%), where the percentages are of those energies' mean size. The clean slab has no moment in rev-vdW-DF2, but r²SCAN+rVV10 has a magnetic state that is 3 meV an atom lower, which isn't used.", "method": "Plane-wave PAW DFT in our DFT code. rev-vdW-DF2 made the structures and vibrations, from starts that learned potentials proposed, and r²SCAN+rVV10, optB88-vdW and RPBE are single points on those structures. optB88-vdW is close kin to rev-vdW-DF2, so their agreement shows little, and RPBE has no dispersion, so it binds large fragments too weakly. A star marks what is adsorbed. Each fragment is alone in its cell on a clean face, where a film that grows is crowded and rough. Energies are electronic, with no zero-point energy unless they say so. The slab is Rh64, with its lowest 32 atoms held, in a cell of 1.01 nm² by 22.5 Å, with a dipole correction. Its k-mesh is 2×2 shifted for structures and 3×3 shifted for energies, which are extrapolated from a Gaussian smearing of 0.2 eV. Each energy had a search for lower electronic states. rev-vdW-DF2's also tested for a magnet, and the other methods have spin only where it found one. Wavenumbers are with the slab held still, so by the reduced mass the stretch of a bond to one of its atoms is too low, by up to about half where that atom is much the lighter. Reactants and products are each at their lowest found, and apart, from runs that aren't among those timed here. Atoms count as bonded within 1.22 times the sum of their covalent radii plus 0.1 Å, and hollows of different stacking aren't told apart.", "search": "The learned potential PET-MAD began 18 scans and 40 guesses with the bonds half made, and refined the lowest, which it also tried at 24 other places. Another learned potential climbed from 32 copies of the lowest tops. DFT tried 2 of the lowest paths, and a lower one may exist. Moves between sites and conformers are taken to be faster than the step. One calculator jumped between all these structures, which is the likely cause of any warning on its trajectory's energy.", "known_errors": ["Against 15 barriers of small molecules on Ru, Rh, Ir and NiAl, derived from measurements (three are those of functionals that match molecular beams, one of them RPBE), the mean absolute error was 0.41 eV (46% of the mean size) in rev-vdW-DF2, 0.50 (55%) in r²SCAN+rVV10, 0.35 (39%) in optB88-vdW and 0.16 (18%) in RPBE. On average rev-vdW-DF2 put the 7 from the gas 0.56 eV (77%) too low, the 5 splittings on the surface 0.29 eV (31%) too low and the 3 recombinations 0.28 eV (22%) too high. In rev-vdW-DF2, 29 differences between them of over 0.2 eV (0.87 on average) were 58% off, and 86% had the right sign. So rev-vdW-DF2 missed our pass mark (0.2 eV and 25%, with differences under 50% off and 85% right in sign). RPBE met it. Trends between faces are barely tested. No measured case had a halogen, a precursor or a large ligand, or was on Mo or a silicide.", "A random 162 steps were searched again on PET-MAD alone, about three times as hard and from another seed. In rev-vdW-DF2 its top was over 0.1 eV lower (about 14% of a typical barrier) in 24, and that much higher in 11. Only 10 of the lower ones were converged saddles that lead to the products, and those were at most 0.5 eV lower.", "As a test of the program alone, VASP made r²SCAN+rVV10 single points on the same structures for 1099 steps of smaller fragments without spin. Its barriers differed from our DFT code's by a mean 0.004 eV (0.6% of their mean size), and by at most 0.03."], "outcome": "The top is a saddle that was converged on DFT's forces, with a negative curvature along its mode. DFT relaxations from its two sides gave the structures before and after it. Those could stop at 0.05 eV/Å, so either may be a shelf and no true minimum. The saddle's mode hardly changes the reacting Si–H distance, so it's mainly another motion, such as a turn, a slide or an approach to the slab.", "top_above_the_reactants_eV": {"rev-vdW-DF2": 0.56, "r²SCAN+rVV10": 0.59, "optB88-vdW": 0.58, "RPBE": 0.62, "range": "0.06 eV, 10% of their mean size (0.03 eV without RPBE)"}, "reaction_energy_eV": {"rev-vdW-DF2": -0.16, "r²SCAN+rVV10": -0.17, "optB88-vdW": -0.1, "RPBE": -0.03, "range": "0.14 eV, 122% of their mean size (0.07 eV without RPBE)", "signs": "too near zero to tell"}, "rates": {"about": "By transition-state theory, at kT/h over the highest in free energy of the top and the two sides, with no tunnelling, diffusion or count of equivalent paths. Where two fragments meet, a constant is per site, and is to be multiplied by both coverages. The adsorbate's atoms vibrate harmonically on a rigid slab, with imaginary modes and those under 50 cm⁻¹ raised to that, which understates the entropy of what is loosely bound.", "°C": [200, 300, 400], "forward": {"rev-vdW-DF2_zero_point_change_to_the_top_eV": -0.05, "rev-vdW-DF2_prefactor_over_the_top_at_300_°C_per_s": "8.6e+12", "log10_rate_constant_per_s": {"rev-vdW-DF2": [7.4, 8.4, 9.1], "r²SCAN+rVV10": [7.1, 8.2, 8.9], "optB88-vdW": [7.2, 8.2, 9.0], "RPBE": [6.8, 7.9, 8.7], "range": [0.6, 0.5, 0.4], "range_without_RPBE": [0.3, 0.2, 0.2]}}, "backward": {"rev-vdW-DF2_zero_point_change_to_the_top_eV": -0.02, "rev-vdW-DF2_prefactor_over_the_top_at_300_°C_per_s": "1.1e+13", "log10_rate_constant_per_s": {"rev-vdW-DF2": [5.4, 6.8, 7.8], "r²SCAN+rVV10": [5.1, 6.5, 7.5], "optB88-vdW": [5.9, 7.2, 8.1], "RPBE": [6.2, 7.5, 8.3], "range": [1.1, 1.0, 0.8], "range_without_RPBE": [0.8, 0.7, 0.6]}}}, "in_rev-vdW-DF2": {"apart": {"SiH*": "Si to 3 Rh", "H*": "H to 3 Rh", "Si*": "Si to 3 Rh"}, "along_the_path": {"before": {"eV_against_the_top_on_the_structures_mesh": -0.58, "parting_Si1–H2_Å": 1.5, "bonded": "Si to 3 Rh"}, "top": {"eV_against_the_top_on_the_structures_mesh": 0.0, "parting_Si1–H2_Å": 1.55, "bonded": "Si to 3 Rh"}, "after": {"eV_against_the_top_on_the_structures_mesh": -0.74, "parting_Si1–H2_Å": 3.31, "bonded": "Si to 3 Rh; H to 3 Rh"}}, "at_the_top": {"bonds_to_the_slab_Å": {"Si1–Rh(s)": [2.29, 2.29, 2.37]}, "own_bonds_Å": {"Si1–H2": 1.55}, "bader_charge_e": 0.71, "bader_charges_e": {"Si1": 1.23, "H2": -0.52}, "work_function_eV": {"clean": 5.43, "with_it": 5.23}, "d_band_centre_of_the_bonded_atoms_when_clean_eV": -1.77, "largest_move_of_a_slab_atom_Å": 0.11, "wavenumbers_cm-1": "690i 203 235 338 460 1867", "structure_Å": "Si1 0.00 0.00 1.70; H2 -1.21 -0.68 2.38; Rh(s) -1.50 -0.85 0.06; Rh(s) 1.35 -0.86 0.07; Rh(s) -0.08 1.60 0.07"}}, "run_times": ["a search for a fragment's poses with the learned potential PET-MAD (66 atoms): 64 s on 16 vCPUs (AMD EPYC).", "a search for a step's saddles with the learned potential PET-MAD (66 atoms): 461 s on 16 vCPUs (AMD EPYC).", "rev-vdW-DF2 search for a saddle and its ends in our DFT code, with the learned potential PET-MAD choosing the steps (66 atoms): 449 s on 16 vCPUs (AMD EPYC).", "rev-vdW-DF2 relaxation of a slab in our DFT code (64 atoms): 27 s on 16 vCPUs (AMD EPYC).", "rev-vdW-DF2 single point on a slab in our DFT code, with a search for lower electronic states, 3 runs (64 to 66 atoms): 21 to 254 s each on 16 vCPUs (AMD EPYC).", "r²SCAN+rVV10 single point on a slab in our DFT code, with a search for lower electronic states, 2 runs (64 to 66 atoms): 103 to 116 s each on 16 vCPUs (AMD EPYC).", "optB88-vdW single point on a slab in our DFT code, with a search for lower electronic states, 2 runs (64 to 66 atoms): 38 to 43 s each on 16 vCPUs (AMD EPYC).", "RPBE single point on a slab in our DFT code, with a search for lower electronic states, 2 runs (64 to 66 atoms): 26 to 30 s each on 16 vCPUs (AMD EPYC).", "searches for saddles and their ends with a learned potential, and not DFT (66 atoms): 16 s on one shared H100.", "rev-vdW-DF2 force constants of an adsorbate by finite differences in our DFT code (66 atoms): 109 s on 16 vCPUs (AMD EPYC)."]}